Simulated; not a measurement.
{"formula": "Lu2MoO6", "space_group": "I4_1/acd", "property": "lattice thermal conductivity", "of": {"temperature_K": 300}, "method": {"name": "harmonic phonons by finite displacements in r²SCAN", "program": "Our DFT code for the forces and phonopy 4.13 for the interpolation, with our own scripts for the force constants and sums", "known_error": "In our tests of r²SCAN, 11 of 136 crystals with a measured structure had an imaginary mode, and in 7 crystals whose lowest mode was at 20i to 73i cm⁻¹, VASP's lay within 9 cm⁻¹ of it."}, "notes": ["Wavevectors q are in the reciprocal axes of the conventional cell.", "The remaining notes are on the crystal's structure and ground state.", "The gap in r²SCAN is typically 20 to 30% too narrow, by our tests."], "structure": {"origin_choice": 2, "cell": {"a": 5.372, "c": 30.573}, "sites": [["Lu", "16d", 0, 0.25, 0.0361], ["Mo", "8a", 0, 0.25, 0.375], ["O", "16e", 0.2412, 0, 0.25], ["O", "32g", 0.1736, 0.0654, 0.8371]], "relaxed_in": "r²SCAN", "starting_structure": "a guess, made by putting other elements into another crystal's structure, and relaxing or resizing it with learned potentials"}, "values": {"conductivity_W_per_m_K": null}, "ground_state": {"method": "r²SCAN", "program": "our DFT code", "energy_above_hull_meV_per_atom": 23, "magnetic_order": "none"}, "notes_on_the_results": {"notes": ["No conductivity was calculated, since the Boltzmann equation needs every phonon to be real.", "There are imaginary modes at 2 of the 4 wavevectors that were calculated. The lowest calculated mode is 19i cm⁻¹ at the zone-boundary point q = (0, 0, 1). It has 38% of its kinetic energy on Mo, 35% on Lu and 27% on O, and moves the atoms mostly perpendicular to c. So the crystal would probably distort at 0 K, unless zero-point motion prevents it. Heat can make such a structure stable, which harmonic phonons can't show.", "The remaining notes are on the crystal's structure and ground state.", "The crystal lies 23 meV per atom above another structure of this formula, one from the Materials Project in space group C2/c."]}, "run_times": {"this_property": ["Our DFT code, r²SCAN single point (36 atoms, 72 k-points): 1.8 min on 4 vCPUs (Intel Xeon).", "Our DFT code, r²SCAN single point, 66 runs: from 32 s (36 atoms, 72 k-points) to 4.8 min (72 atoms, 36 k-points) on 16 vCPUs, summing to 2.4 h.", "Our DFT code, r²SCAN DFPT permittivity and Born charges with their ground state (36 atoms, 49 k-points, further k-points of its own for the field's response): 50 s on 16 vCPUs (Intel Xeon).", "phonopy, phonon spectrum and thermal properties from given force constants (36 atoms): 10 s on 4 vCPUs (AMD EPYC).", "phonopy, phonon density of states from given force constants (36 atoms): 5 s on 4 vCPUs (AMD EPYC).", "Together these used 39 vCPU-hours."]}}